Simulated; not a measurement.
{"formula": "AuScOSe", "space_group": "P222_1", "property": "relaxed structure and formation energy", "method": {"name": "r²SCAN", "program": "dft", "known_error": "On compounds other than oxides and halides in our tests, it missed measured formation enthalpies by 0.06 eV per atom and volumes by 1.6% on average. Its competing phases and elements may have used any of our builds. Put on one zero, their energies agreed within 0.13 meV per atom in nine of ten, but about one magnetic run in fifty ended in another state."}, "notes": ["A learned potential took the relaxation's first steps, and DFT finished it. No distortion of lower symmetry was looked for, except any that an order of spins or orbitals brings, so the crystal may be unstable against one.", "The values with spin–orbit coupling rest on a further run, with no atom moved. All the others leave it out.", "The hull is built from a list of measured and predicted phases of these elements, in the same method. Most of those were relaxed by a learned potential and then loosely by DFT, which in a few left the potential's cell as it was.", "In our tests the cohesive energies of 22 transition metals missed by 0.4 eV per atom on average, and a compound carries its elements' errors in proportion.", "A label such as Au1 counts that element's sites, in the structure's order.", "Our list of phases has no other structure of this formula, so none was compared.", "In our tests on compounds of Rh, Ir, Pd, Pt or Au with oxygen or a halogen, the gap in r²SCAN was typically 30 to 50% narrower than HSE06's, which may itself be too wide."], "values": {"formation_energy_eV_per_atom": -1.947, "energy_above_hull_meV_per_atom": 104, "cohesive_energy_eV_per_atom": 5.15, "band_gap_eV": 1.58, "gap_is_direct": false, "least_direct_gap_eV": 1.68, "density_g_per_cm3": 7.06, "volume_Å3_per_atom": 19.81, "magnetic_order": "none", "formation_energy_with_spin_orbit_eV_per_atom": -1.937, "band_gap_with_spin_orbit_eV": 1.54, "least_direct_gap_with_spin_orbit_eV": 1.61, "dimensions_of_bonding": 3, "is_polar": false, "nearest_neighbours_Å": {"Sc–O": 2.12, "Au–Se": 2.38}, "neighbours": {"Au1": "2 Se at 2.42 Å (175° apart)", "Au2": "2 Se at 2.38 Å (176° apart) and 4 Sc (2 at 3.33 and 2 at 3.34 Å)", "Sc1 and Sc2": "4 O at 2.12 to 2.15 Å, 2 Se at 2.79 to 2.85 Å, 4 Sc at 3.26 to 3.28 Å and 2 Au at 3.33 to 3.34 Å", "O1 and O2": "4 Sc at 2.12 to 2.15 Å", "Se": "2 Au at 2.38 and 2.42 Å (89° apart) and 2 Sc at 2.79 and 2.85 Å"}, "shortest_distances_of_other_pairs_Å": {"Au–Au": 3.29}, "lowest_mixture_of_other_formulas": [{"formula": "Sc2O3", "space_group": "Ia-3", "share_of_atoms": 0.417, "formation_energy_eV_per_atom": -3.857, "structure_is_from": "the Materials Project"}, {"formula": "AuSe", "space_group": "C2/m", "share_of_atoms": 0.25, "formation_energy_eV_per_atom": -0.132, "structure_is_from": "the Materials Project"}, {"formula": "Sc2Se3", "space_group": "Fddd", "share_of_atoms": 0.208, "formation_energy_eV_per_atom": -1.97, "structure_is_from": "the Materials Project"}, {"formula": "Au", "share_of_atoms": 0.125}], "energy_above_that_mixture_meV_per_atom": 104}, "structure": {"cell": {"a": 5.471, "b": 10.608, "c": 5.463}, "sites": [["Au", "2a", 0.333, 0, 0], ["Au", "2c", 0, 0.2347, 0.25], ["Sc", "2c", 0, 0.5842, 0.25], ["Sc", "2d", 0.5, 0.4145, 0.25], ["O", "2b", 0.2469, 0.5, 0], ["O", "2b", 0.7471, 0.5, 0], ["Se", "4e", 0.3123, 0.2266, 0.9472]], "relaxed_in": "r²SCAN", "before_relaxation": {"source": "a calculated one from the Open Quantum Materials Database", "space_group": "P2_1", "cell": {"a": 5.496, "b": 5.485, "c": 10.658, "beta": 91.65}, "sites": [["Au", "2a", 0.0018, 0, 0.235], ["Au", "2a", 0.326, 0.2538, 0.0036], ["Sc", "2a", 0.0028, 0.9788, 0.584], ["Sc", "2a", 0.4948, 0.9823, 0.4141], ["O", "2a", 0.2484, 0.229, 0.5029], ["O", "2a", 0.2525, 0.7297, 0.4995], ["Se", "2a", 0.3104, 0.1933, 0.7767], ["Se", "2a", 0.3158, 0.306, 0.2314]]}}, "notes_on_the_results": {"notes": ["The crystal's relaxation began in space group P2_1 with 16 atoms in the primitive cell, and ended within 0.03 Å of the higher symmetry of space group P222_1.", "Through its 4 O and 2 Se, each Sc shares edges with 6 Sc, and corners with 2 Sc (Sc–O–Sc 130°). That count leaves out Au.", "The formation energy is relative to fcc Au, hcp Sc (ferromagnetic in r²SCAN, unlike the real metal; the moments lower that metal by about 40 meV per Sc atom), O₂ molecules and trigonal Se.", "No moments survive from a start with parallel spins.", "The band gap is indirect, from a point near k = (0.5, 0, 0.46) to the zone-boundary point k = (0, 0.5, 0). The least direct gap lies at a point near k = (0.5, 0, 0.46). Here k is in the reciprocal axes of the conventional cell."]}, "run_times": {"relaxation_and_ground_state": ["The learned potential PET-MAD, first guess at the structure, which DFT may not use (16 atoms): 30 s on 4 vCPUs (AMD EPYC).", "r²SCAN single point, 2 runs (16 atoms): 11 s (18 k-points) and 34 s (36 k-points, spin-polarised) on 4 vCPUs (AMD EPYC).", "r²SCAN relaxation, 3 runs (16 atoms): from 18 s (36 k-points, 6 steps) to 26 s (140 k-points, 7 steps) on 16 vCPUs (AMD EPYC), summing to 65 s.", "r²SCAN single point with band energies, 2 runs (16 atoms, 36 k-points): 14 s (bands at 33 k-points) and 20 s (bands at 73 k-points) on 16 vCPUs (AMD EPYC).", "r²SCAN single point with band energies, 3 runs (16 atoms, 36 k-points): from 23 s (bands at 9 k-points) to 34 s (bands at 27 k-points) on 4 vCPUs (AMD EPYC), summing to 86 s.", "r²SCAN+SOC single point with band energies (16 atoms, 18 k-points, bands at 13 k-points): 22 s on 16 vCPUs (AMD EPYC).", "Together these used 43 vCPU-minutes."]}}